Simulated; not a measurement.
{"property": "adsorption energy", "adsorbate": "C4F8", "adsorbate_name": "octafluorocyclobutane", "adsorbate_formula": "C4F8", "surface": "bare C54-TiSi₂(001)", "series": ["Adsorption of the fluorocarbons on bare C54-TiSi₂(001), changing the carbon frame", "Adsorption of C4F8 on bare silicides and aluminides, changing the compound"], "definition": "The energy of the slab with one adsorbate, less those of the relaxed clean slab and the free adsorbate, so that a negative one means binding. It has no zero-point, thermal or spin–orbit term.", "method": "Plane-wave PAW DFT, with a dipole correction and Gaussian smearing of 0.2 eV, extrapolated to none. r²SCAN+rVV10 relaxed the slabs at a cutoff of 570 eV with a shifted 2×2 mesh, and their energies are single points with a Γ-centred 3×3 mesh. rev-vdW-DF2, vdW-DF2 and optB88-vdW each relaxed the lowest structure and its references again, with no search of its own (so a looser form may be lower in it) and with the slab scaled to its own lattice, at 510 eV (570 for vdW-DF2 and optB88-vdW). The free adsorbate is in a box, at Γ with 0.01 eV of smearing, relaxed from a conformer that the learned potential OrbMol chose. The DFT code's cutoffs are the middle of a smooth edge, and its single points have its search for lower electronic states. The slab's runs have no spin.", "slab": "The slab was cut from the bulk crystal, with 4 atomic layers. The lowest 2 are held at the bulk's places. Its cell has 32 Ti and 64 Si, and one adsorbate on one side, which is 0.64 per nm².", "search": "The learned potential PET-MAD with D3 and another learned potential proposed poses from 240 starts and 48 further moves. DFT took a few steps in 13 trials, and went on to relax 6. The search was for the whole molecule, and didn't look for its reactions, whose products may lie much lower. Starts were put in contact, so a barrier may lie between the gas and a structure here.", "known_errors": "This sort of face wasn't checked against measurements. On others r²SCAN+rVV10 mostly bound small adsorbates too strongly, with mean errors of 23% for atoms, radicals and CO on bare metals, 31% for other molecules there and 41% on bare conducting compounds. Against the RPA on its own structures, on Cu, Ru, Mo and TiN, r²SCAN+rVV10 bound molecules more strongly by 0.42 eV on average (44%, in 38 cases), and atoms and radicals by 0.45 eV (12%, in 17). rev-vdW-DF2 did so by 21% and 13%. In 70 random cases, two searches that were at least as thorough as this one differed by over 0.05 eV in five (by up to 1.2 eV, or about 50%), and in a sixth only one of them found a minimum with the molecule whole. So a lower structure is missed in a few per cent or more. In 25 cases, 1.3 to 2 times the area moved the energy by 0.02 eV on average (1%), and 0.19 at most. On ten metallic faces two more held layers moved CO's and O's energies by 0.06 eV on average (2%), and by 0.13 at most.", "notes": ["This four-layer slab takes a slight (2×1) distortion, which is calculated and not a measured one.", "The energies here count from a higher, metastable form."], "adsorption_energy_eV": {"r²SCAN+rVV10": -0.48, "rev-vdW-DF2": -0.37, "vdW-DF2": null, "optB88-vdW": -0.49}, "why_null": {"vdW-DF2": "The slab doesn't keep its form in that functional, where atoms of the clean one moved by up to 1.0 Å."}, "agreement": "The 3 functionals agree on the sign. They span 0.12 eV, or 25% of r²SCAN+rVV10's value.", "lower_product_from_another_start": {"about": "So in r²SCAN+rVV10 the whole adsorbate is at best metastable. The barrier to this wasn't calculated and may be high, and other products may lie lower.", "binding": "It is split into F (bonded to the surface's Ti), C4F5 (bonded to the surface's Ti) and 2 × F (bonded to the surface's Si and Ti). Within the adsorbate 3 C–F bonds opened. Within the slab 1 Si–Si bond formed.", "energy_from_the_same_zero_eV": {"r²SCAN+rVV10": -6.47, "rev-vdW-DF2": -6.28, "vdW-DF2": null, "optB88-vdW": -6.62}, "why_null": {"vdW-DF2": "The slab doesn't keep its form in that functional, where atoms of the clean one moved by up to 1.0 Å."}}, "in_r²SCAN+rVV10": {"geometry": {"about": "A bond here is a distance within 0.4 Å of the sum of two covalent radii, or 0.3 Å with H.", "binding": "1 of its F is bonded to 1 Ti of the surface.", "bonds_to_the_surface": {"adsorbate F (which had bonds to 1 C) to surface Ti": {"ang": [2.4], "bond_index_ICOBI": [0.11]}}, "height_of_its_lowest_F_over_the_outermost_Si_and_Ti_ang": 2.41, "its_most_changed_bonds_free_and_adsorbed_ang": {"C–F": [[1.331, 1.361], [1.34, 1.328], [1.331, 1.328], [1.34, 1.338]]}, "largest_move_in_the_slab_but_for_H_ang": {"Ti": 0.05}, "shortest_distance_to_its_periodic_images_ang": 8.65}, "parts_of_the_energy_eV": {"straining_the_slab": 0.01, "straining_the_adsorbate": 0.02, "joining_the_two_in_those_shapes": -0.51}, "rVV10's_term_within_the_whole_eV": -0.29, "bader_charges_e": {"net_on_the_adsorbate's_atoms": -0.08, "at_its_closest_bonds_before_and_after": {"adsorbate F (which had bonds to 1 C)": [-0.66, -0.7], "surface Ti": [1.23, 1.27]}}, "dipole_of_the_free_adsorbate_debye": 0.0, "work_function_clean_and_covered_eV": [3.84, 3.62], "d_band_centre_of_the_clean_site_from_the_fermi_level_eV": {"Ti": 0.96}, "other_relaxed_structures": [{"binding": "1 of its F is bonded to 1 Ti of the surface.", "closest_bonds": ["adsorbate F (which had bonds to 1 C) to surface Ti, 2.44 Å"], "energy_from_the_same_zero_eV": -0.45}], "structure": {"about": "In Å, from the slab's nearest atom, with z along the outward normal.", "cell_ang": [[12.547, 0.0, 0.0], [-1.763, 12.492, 0.0], [0.0, 0.0, 27.0]], "adsorbate": ["F 0.11 1.28 5.47", "C 0.13 0.10 4.84", "F 1.38 -0.36 4.75", "C -0.61 0.06 3.46", "F -1.45 1.07 3.30", "F 0.22 -0.04 2.39", "C -1.33 -1.27 3.90", "F -0.72 -2.36 3.40", "F -2.64 -1.32 3.70", "C -0.87 -0.99 5.38", "F -1.85 -0.45 6.11", "F -0.32 -2.01 6.02"], "nearest_atoms_of_the_slab": ["Ti 0.00 0.00 0.00", "Si 2.71 -0.69 -0.05", "Si -2.75 0.45 0.02", "Si 0.85 -2.68 0.03", "Si -1.91 -1.92 0.02", "Si -0.87 2.45 -0.05", "Si 1.65 2.36 -0.05", "Ti -1.06 -4.59 -0.04", "Ti -4.65 -1.47 -0.05", "Ti -3.56 3.13 -0.04"]}}, "as_the_other_functionals_relaxed_it": {"rev-vdW-DF2": {"lattice_longer_by_percent": 0.6, "bond_from_its_F_to_Ti_ang": 2.47}, "optB88-vdW": {"lattice_longer_by_percent": 1.0, "bond_from_its_F_to_Ti_ang": 2.46}}, "orbital_levels_from_the_vacuum_eV": {"about": "An empty level within 1.2 eV of the vacuum is left out.", "r²SCAN+rVV10": {"free_adsorbate": {"highest_filled": -8.22, "lowest_empty": -1.9}}}, "runs_below": "They are those on the slab with its adsorbate, and any that ran out of memory. The references' had like inputs, and are left out with their warnings. The first steps were stopped after six on purpose, which the DFT code can call a failure.", "run_times": ["relaxations with a learned potential, and not DFT (108 atoms): 32 s on one shared H100.", "search for poses with the learned potential PET-MAD-S 1.6.0 and D3 (108 atoms): 1,646 s on 16 vCPUs (AMD EPYC).", "r²SCAN+rVV10 first steps from several poses in the DFT code, 4 runs (108 atoms): 462 to 825 s each on 8 vCPUs (AMD EPYC).", "r²SCAN+rVV10 relaxation, 6 runs (108 atoms): 95 to 1,410 s each on 8 vCPUs (AMD EPYC, Intel Xeon).", "r²SCAN+rVV10 single point, 5 runs (108 atoms): 255 to 943 s each on 16 vCPUs (AMD EPYC, Intel Xeon).", "rev-vdW-DF2 relaxation, 2 runs (108 atoms): 307 to 1,025 s each on 8 vCPUs (AMD EPYC, Intel Xeon).", "rev-vdW-DF2 single point, 2 runs (108 atoms): 67 to 102 s each on 16 vCPUs (AMD EPYC, Intel Xeon).", "vdW-DF2 relaxation, 2 runs (108 atoms): 1,126 to 2,506 s each on 8 vCPUs (AMD EPYC, Intel Xeon).", "vdW-DF2 single point, 2 runs (108 atoms): 63 to 66 s each on 16 vCPUs (AMD EPYC).", "optB88-vdW relaxation, 2 runs (108 atoms): 362 to 600 s each on 8 vCPUs (AMD EPYC).", "optB88-vdW single point, 2 runs (108 atoms): 98 to 200 s each on 16 vCPUs (Intel Xeon)."]}